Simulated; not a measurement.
{"formula": "Li2ZnSnSe4", "space_group": "Pc", "property": "point defect", "of": {"defect": "Li vacancy", "site": ["Li", "2a", 0.2534, 0.335, 0.755]}, "method": {"name": "r²SCAN supercell at one k-point, searched from several starting structures in PBEsol, corrected for its size, and set against HSE06's band edges", "program": "VASP 6.6.1, with our DFT code for the band edges and the permittivity, and pydefect 0.10.1 for the correction", "known_error": "This sort of defect wasn't checked systematically, but donors' levels deeper than 0.1 eV were 0.4 eV from measured ones on average, and anion vacancies' 0.6 eV, and localised holes were up to 0.8 eV too deep; formation energies were 0.5 eV off for Schottky and Frenkel pairs, nearly all in halides, and a like calculation of neutral oxygen vacancies was 0.8 eV off."}, "notes": ["The remaining notes are on the crystal's structure and ground state.", "The gap in r²SCAN is typically 20 to 30% too narrow, by our tests."], "caution": "Some of these results are doubtful; see the notes after them.", "structure": {"cell": {"a": 6.732, "b": 7.068, "c": 10.738, "beta": 128.78}, "sites": [["Li", "2a", 0, 0.1598, 0], ["Li", "2a", 0.2534, 0.335, 0.755], ["Zn", "2a", 0.7475, 0.3249, 0.2509], ["Sn", "2a", 0.4995, 0.1729, 0.5028], ["Se", "2a", 0.1166, 0.1822, 0.4982], ["Se", "2a", 0.382, 0.3277, 0.2515], ["Se", "2a", 0.6275, 0.1673, 0.0086], ["Se", "2a", 0.8689, 0.3455, 0.7507]], "relaxed_in": "r²SCAN", "starting_structure": "a measured one from the Crystallography Open Database"}, "values": {"host_band_gap_eV": 2.57, "stable_charges": [0, -1], "further_charges_may_be_stable": true, "transition_levels": [{"charges": "0/-1", "above_valence_band_eV": 0.73, "below_conduction_band_eV": 1.85, "kind": "hole localised at the defect"}], "formation_energy_with_fermi_level_at_valence_band_top_eV": {"0": 1.1, "-1": 1.83}, "formation_energy_with_fermi_level_in_mid_gap_eV": 0.54, "growth_for_these_energies": {"favours_the_defect": "most", "chemical_potentials_from_elements_at_0_K_eV": {"Li": -2.31}, "in_equilibrium_with": ["elemental Se", "solid ZnSe from the Materials Project", "solid SnSe₂ from the Materials Project"]}, "opposite_growth": {"chemical_potentials_from_elements_at_0_K_eV": {"Li": -1.79}, "in_equilibrium_with": ["solid ZnSe from the Materials Project", "solid Li₂Se from the Materials Project", "solid SnSe from the Materials Project"], "adds_to_formation_energy_eV": 0.52}, "unpaired_electrons": {"0": 1, "-1": 0}, "capture_of_a_carrier": {"charge_before": 0, "captures": "electron", "zero_phonon_line_eV": 1.85, "relaxation_energy_eV": 0.35, "mean_phonon_energy_meV": 22, "huang_rhys_factor": 15.9, "classical_barrier_to_nonradiative_capture_eV": 1.58, "emission_peak_if_radiative_eV": 1.49, "emission_width_at_300_K_eV": 0.33}}, "ground_state": {"method": "r²SCAN", "program": "our DFT code", "energy_above_hull_meV_per_atom": 0, "magnetic_order": "none"}, "notes_on_the_results": {"notes": ["Charges from +1 to −1 were calculated, in a supercell of 48 atoms whose images lie 9.8 Å apart. There, at one mean-value k-point, away from Γ, VASP relaxed ten defect structures with PBEsol, and then, with r²SCAN, the best at each charge that the defect held. A relaxation stops, often at its first step in the second functional, once it is predicted to gain under 4 meV more in the first or 8 meV in the second, and that gain is counted. One that runs out of steps may have up to 50 meV left. The size correction (after Kumagai and Oba) uses a static permittivity of 7.5 to 8.3 by axis. Of two sites it is on the one that is lowest at a charge of −1, by 0.05 eV in PBEsol. Its other charges were started only there, and on another site its levels may differ.", "Aligned by the mean electrostatic potential, HSE06's valence-band top lies 0.31 eV below r²SCAN's, and its conduction-band bottom 0.19 eV above r²SCAN's, whose gap is 2.07 eV with the supercell's settings. These values leave out spin–orbit coupling, which narrows the ground state's gap by 0.10 eV. Unless it is said below, a deep level stays put while those edges move, so its depth changes by that edge's shift.", "At the level (0/−1) the hole is localised on a single Se (one with 1 Li, 1 Sn and 1 Zn neighbours). Its energy is taken from the orbital that it empties, in the distorted cell with that orbital filled, since r²SCAN would spread it out, and moves with the valence-band top from r²SCAN to HSE06. It isn't known whether the defect can turn positive, since no starting structure put a second hole into the first one's distortion.", "At a charge of −1, its 4 nearest Se (at first 2.54 to 2.56 Å away) move about 0.15 Å inwards. At a charge of 0 the defect has the localised hole. 58% of its orbital is on one Se, with 16% in all on two more Se nearby. The first Se's bond to Zn, of 2.44 Å, lengthens by 0.07 Å, its bond to Sn, of 2.51 Å, lengthens by 0.09 Å, and its bond to Li, of 2.58 Å, lengthens by 0.08 Å. The Se moves 0.33 Å relative to those neighbours.", "At a charge of 0 the defect can capture an electron from the conduction-band bottom, which frees 1.85 eV. The atoms then move, by 4.7 amu^½ Å in mass-weighted distance, and give 0.35 eV to phonons, so the emission peaks at 1.49 eV. Of that relaxation, 0.08 eV is the correction for the cell's size, mostly for the ions' polarisation beyond it. The motion and its forces are only those within the cell. By the forces that set off that motion, the phonons' mean energy is 22 meV, and so the Huang–Rhys factor is 16. That makes the band 0.21 eV wide at half its height in the cold, and 0.33 eV at 300 K. The two states' parabolas cross 1.6 eV up, which is the classical barrier to capture without light. Any error in HSE06's gap passes into these energies. Stiff modes rule the phonons' mean energy, so the Huang–Rhys factor is a lower bound. In our tests in GaN, this method's emission peaks were 0.15 to 0.9 eV too low.", "These further numbers aren't settled. A state at a charge of +1 isn't counted, since this method can't put a further, loosely held hole on the same footing as the trapped first one. If it is counted, then by r²SCAN's own states, at +1, 0 and −1, without the trapped one, (+1/0) lies 0.18 eV above the valence-band top. A carrier in a wide orbital is counted from its band edge there, and moves with it from r²SCAN to HSE06. The energy of so spread a hole depends on the cell. At its one k-point, the perfect crystal's highest filled level lies 0.17 eV below the valence-band top.", "With the Fermi level less than 0.75 eV below the conduction-band bottom its energy is below zero, so it would form until it had pushed the Fermi level back.", "HSE06 often makes so wide a gap too narrow, by a few tenths of an eV or, in the widest, by over 2 eV, so levels may lie further from one edge or both than is given, and one just inside the true gap may be missed. The edges' error also passes into the formation energies of charged states, and of those with a shallow or localised carrier."]}, "run_times": {"this_property": ["Our DFT code, r²SCAN single point (16 atoms, 36 k-points): 26 s on 4 vCPUs (Intel Xeon).", "Our DFT code, HSE06 single point with band energies (16 atoms, 36 k-points, bands at 3 k-points): 4.6 min on 16 vCPUs (Intel Xeon).", "Our DFT code, r²SCAN single point with band energies (16 atoms, 54 k-points, bands at 4 k-points): 28 s on 4 vCPUs (Intel Xeon).", "Our DFT code, r²SCAN DFPT Γ-point phonons, permittivity and Born charges with their ground state (16 atoms, 36 k-points, further k-points of its own for the field's response): 2.0 min on 16 vCPUs (AMD EPYC).", "pydefect, finite-size charge corrections, 17 runs: 2 to 3 s each on 4 vCPUs (AMD EPYC), summing to 44 s.", "Its runs, timed or not, include those on the perfect crystal, and any on an element, but not those behind its hull of competing phases."]}}